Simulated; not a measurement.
{"material": "KTa₀.₅Nb₀.₅O₃/Sr₀.₅Pb₀.₅TiO₃ on KTa₀.₅Nb₀.₅O₃(001)", "family": "junctions of perovskite oxides", "design": {"substrate": "KTa0.5Nb0.5O3", "face": "001", "first": "KTa0.5Nb0.5O3", "second": "Sr0.5Pb0.5TiO3"}, "junction": "KTa₀.₅Nb₀.₅O₃/Sr₀.₅Pb₀.₅TiO₃ on KTa₀.₅Nb₀.₅O₃(001)", "structure": "perovskite", "substrate": "KTa₀.₅Nb₀.₅O₃", "face": "(001)", "method": {"program": "dft", "version": "0.2.0 for most permittivities and relaxations of superlattices", "settings": "PAW at 520 eV. Each layer is relaxed in r²SCAN as a strained bulk crystal. Its band edges are those of a dielectric-dependent hybrid, which is PBE0 with its share of exact exchange set once to the inverse of the layer's electronic permittivity in r²SCAN. r²SCAN adds the shifts from a finer k-mesh and from spin–orbit coupling. The potentials at the atoms of an r²SCAN superlattice line up the two layers, whose middles are held while the interfaces relax, and the barriers are the mean of its two interfaces'."}, "check_against_measurements": {"summary": "The barrier for holes was compared with five measured junctions (Schafranek et al., 2011; Treske et al., 2015; Baniecki et al., 2017; Kim et al., 2019; Hoffmann et al., 2026), which are too few for a verdict. Two of the five are photoemission values that their authors think 0.3 and 0.4 eV too small, and two more junctions were left out since laboratories disagree. Its mean error was 0.58 eV in a value, more than the measured values' mean size of 0.34 eV, and 0.43 eV in a change between two junctions, which beats predicting no change (0.73 eV) only through one of the five. Two barriers calculated as 1.1 eV were measured as 0.16 and 0.30 eV, and one calculated as −0.54 eV as 0.15 eV. HSE06, which hadn't been chosen beforehand, did better on the same five, with 0.37 eV in a value and 0.16 eV in a change. The barrier for electrons did worse than predicting no change, with a mean error of 1.2 eV on six junctions, whose values were derived from valence offsets and gaps, or from tunnelling fits that their authors call underestimates (Kim et al., 2017 and 2019; Cho et al., 2021). Alloys and the gaps are unchecked.", "properties": {"barrier for holes": {"bar": "missed, with too few cases, an error in a change of 0.43 eV, against a bar of 0.35 and 0.73 for predicting no change, and an error in a value of 0.58 eV, against a bar of 0.17", "least_change_taken_as_resolved": "0.75 eV"}}, "failed": {"barrier for electrons": "an error in a change of 0.83 eV, against a bar of 0.13 and 0.27 for predicting no change"}}, "warnings": "An alloy is one small ordered cell, the interfaces are undoped, and the atoms don't vibrate. Whether a layer could be grown, or would relax its strain, separate or take another structure, is untested. Each bulk layer keeps a centre of inversion, so a ferroelectric is calculated unpolarised. The superlattice's free planes can polarise. In five junctions with a titanate, barring their moves in the plane changed the r²SCAN line-up by up to 0.05 eV. Relaxed in the DFT code's r²SCAN, eleven alloys' lattice constants lay from 0.1% below to 0.8% above the interpolated ones, so an alloy's strains can be out by that much. Two B cations in equal amounts are in rock-salt order, whose gap may be far from a random alloy's. The layers share an AO plane at one interface and a BO₂ plane at the other, and the barriers are the mean of the two. Those planes leave no charge even where the cations' valences differ, so any electron gas is left out.", "definitions": "The barrier for electrons is the second layer's conduction edge less the first's, and that for holes is the first's valence edge less the second's. Of the four methods, the last is the result, and the only one that the check against measurements speaks of. The substrate only sets the lattice in the plane. Strain is positive under tension, against a lattice that in an alloy is interpolated linearly between calculated ones.", "barriers_from_the_first_layer_into_the_second_eV": {"r²SCAN": {"electrons": 0.191, "holes": -0.571}, "HSE06": {"electrons": 0.384, "holes": -0.854}, "dielectric-dependent hybrid": {"electrons": 0.216, "holes": -0.94}, "that hybrid with spin–orbit coupling": {"electrons": 0.278, "holes": -0.947}}, "calculated_alignment": "staggered (type II)", "layers": [{"material": "KTa₀.₅Nb₀.₅O₃", "is_an_ordered_model_of_an_alloy": true, "strains_along_the_cell_vectors_in_the_plane_percent": [0.0, 0.0], "principal_strains_in_the_plane_percent": [0.0, 0.0], "strain_along_the_growth_percent": 0.01, "mean_bonds_A": {"Ta–O": 1.995, "Nb–O": 1.998}, "mean_B_O_B_angles_degrees": {"in the plane": 180.0, "across the plane": 180.0}, "electronic_permittivity_r2scan": 5.31, "share_of_exact_exchange": 0.188, "orbitals_of_the_edges_r2scan": {"valence": {"O 2p": 1.0}, "conduction": {"Ta 5d": 0.425, "Nb 4d": 0.57}}, "gap_eV": {"r²SCAN": 2.243, "HSE06": 3.16, "dielectric-dependent hybrid": 3.372, "that hybrid with spin–orbit coupling": 3.288}, "structure_before_relaxing_A": {"symbols": ["O", "O", "O", "O", "O", "O", "O", "O", "O", "O", "O", "O", "Ta", "Nb", "Nb", "Ta", "K", "K", "K", "K"], "cell": [[5.647, 0.0, 0.0], [0.0, 5.647, 0.0], [0.0, 0.0, 7.986]], "positions": [[1.270575, 1.552925, -0.199652], [4.094075, 1.270575, 0.199652], [1.552925, 4.376425, -0.199652], [4.376425, 4.094075, 0.199652], [0.282348, 0.0, 1.9965], [2.541152, 2.8235, 1.9965], [1.270575, 1.552925, 4.192652], [4.094075, 1.270575, 3.793348], [1.552925, 4.376425, 4.192652], [4.376425, 4.094075, 3.793348], [-0.282348, 0.0, 5.9895], [3.105848, 2.8235, 5.9895], [0.0, 0.0, 0.0], [2.8235, 2.8235, 0.0], [0.0, 0.0, 3.993], [2.8235, 2.8235, 3.993], [2.8235, 0.0, 1.9965], [0.0, 2.8235, 1.9965], [2.8235, 0.0, 5.9895], [0.0, 2.8235, 5.9895]]}, "structure_after_relaxing_A": {"symbols": ["O", "O", "O", "O", "O", "O", "O", "O", "O", "O", "O", "O", "Ta", "Nb", "Nb", "Ta", "K", "K", "K", "K"], "cell": [[5.647, 0.0, 0.0], [0.0, 5.647, 0.0], [-1.2e-05, 0.0, 7.986688]], "positions": [[1.410686, 1.41068, 7.986682], [4.236313, 1.410696, -1e-06], [1.410675, 4.236304, 7.986689], [4.236302, 4.23632, 6e-06], [-4e-06, 1e-05, 1.995124], [2.823498, 2.82351, 1.99822], [1.412807, 1.412804, 3.993343], [4.234192, 1.41282, 3.993338], [1.412796, 4.23418, 3.99335], [4.234181, 4.234196, 3.993345], [5.646992, -1e-05, 5.991564], [2.823489, 2.82349, 5.988467], [-0.0, -0.0, -0.0], [2.8235, 2.8235, 0.0], [-6e-06, -0.0, 3.993344], [2.823494, 2.8235, 3.993344], [2.823507, 3e-06, 1.99668], [-1.3e-05, 2.823503, 1.996664], [2.823481, -3e-06, 5.990008], [1e-06, 2.823497, 5.990024]]}}, {"material": "Sr₀.₅Pb₀.₅TiO₃", "is_an_ordered_model_of_an_alloy": true, "strains_along_the_cell_vectors_in_the_plane_percent": [1.86, 1.86], "principal_strains_in_the_plane_percent": [1.86, 1.86], "strain_along_the_growth_percent": -1.31, "mean_bonds_A": {"Ti–O": 1.98}, "mean_B_O_B_angles_degrees": {"in the plane": 173.8, "across the plane": 171.4}, "electronic_permittivity_r2scan": 6.56, "share_of_exact_exchange": 0.152, "orbitals_of_the_edges_r2scan": {"valence": {"O 2p": 0.749, "Pb 6s": 0.247}, "conduction": {"O 2p": 0.006, "Ti 3d": 0.993}}, "gap_eV": {"r²SCAN": 1.863, "HSE06": 2.689, "dielectric-dependent hybrid": 2.648, "that hybrid with spin–orbit coupling": 2.62}, "structure_before_relaxing_A": {"symbols": ["O", "O", "O", "O", "O", "O", "O", "O", "O", "O", "O", "O", "Ti", "Ti", "Ti", "Ti", "Sr", "Pb", "Sr", "Pb"], "cell": [[5.647, 0.0, 0.0], [0.0, 5.647, 0.0], [0.0, 0.0, 7.753884]], "positions": [[1.270575, 1.552925, -0.193857], [4.094075, 1.270575, 0.193857], [1.552925, 4.376425, -0.193857], [4.376425, 4.094075, 0.193857], [0.282336, 0.0, 1.938471], [2.541164, 2.8235, 1.938471], [1.270575, 1.552925, 4.070799], [4.094075, 1.270575, 3.683085], [1.552925, 4.376425, 4.070799], [4.376425, 4.094075, 3.683085], [-0.282336, 0.0, 5.815413], [3.105836, 2.8235, 5.815413], [0.0, 0.0, 0.0], [2.8235, 2.8235, 0.0], [0.0, 0.0, 3.876942], [2.8235, 2.8235, 3.876942], [2.8235, 0.0, 1.938471], [0.0, 2.8235, 1.938471], [2.8235, 0.0, 5.815413], [0.0, 2.8235, 5.815413]]}, "structure_after_relaxing_A": {"symbols": ["O", "O", "O", "O", "O", "O", "O", "O", "O", "O", "O", "O", "Ti", "Ti", "Ti", "Ti", "Sr", "Pb", "Sr", "Pb"], "cell": [[5.647, 0.0, 0.0], [0.0, 5.647, 0.0], [0.0, 0.0, 7.73768]], "positions": [[1.425708, 1.397752, 7.625002], [4.217748, 1.394196, 0.100249], [1.429252, 4.252804, 7.637431], [4.221292, 4.249248, 0.112678], [0.152898, 0.008282, 1.93442], [2.685787, 2.814445, 1.93442], [1.425708, 1.397752, 3.981518], [4.217748, 1.394196, 3.768591], [1.429252, 4.252804, 3.969089], [4.221292, 4.249248, 3.756162], [5.494102, -0.008282, 5.80326], [2.961213, 2.832555, 5.80326], [0.0, 0.0, 0.0], [2.8235, 2.8235, 0.0], [0.0, 0.0, 3.86884], [2.8235, 2.8235, 3.86884], [2.80953, 0.000992, 1.93442], [-0.038813, 2.825073, 1.93442], [2.83747, -0.000992, 5.80326], [0.038813, 2.821927, 5.80326]]}}], "superlattice": {"thicknesses_A": {"KTa₀.₅Nb₀.₅O₃": 22.0, "Sr₀.₅Pb₀.₅TiO₃": 25.1}, "atoms_held": [1, 3, 6, 8, 11, 14, 17, 20, 23, 26, 29, 31, 34, 36, 39, 42, 45, 48, 51, 53, 56, 59, 63, 66, 70, 73, 76, 79, 82, 85, 89, 92, 95, 98, 102, 105, 108, 111, 115, 118], "structure_before_relaxing_A": {"symbols": ["O", "O", "O", "O", "O", "O", "O", "O", "O", "O", "O", "O", "O", "O", "O", "O", "O", "O", "O", "O", "O", "O", "O", "O", "O", "O", "O", "O", "O", "O", "O", "O", "O", "Ta", "Ta", "Ta", "Nb", "Nb", "Nb", "Nb", "Nb", "Ta", "Ta", "Ta", "K", "K", "K", "K", "K", "K", "K", "K", "K", "K", "K", "O", "O", "O", "O", "O", "O", "O", "O", "O", "O", "O", "O", "O", "O", "O", "O", "O", "O", "O", "O", "O", "O", "O", "O", "O", "O", "O", "O", "O", "O", "O", "O", "O", "O", "O", "O", "O", "O", "O", "Ti", "Ti", "Ti", "Ti", "Ti", "Ti", "Ti", "Ti", "Ti", "Ti", "Ti", "Ti", "Ti", "Sr", "Sr", "Sr", "Pb", "Pb", "Pb", "Sr", "Sr", "Sr", "Sr", "Pb", "Pb", "Pb"], "cell": [[5.647, 0.0, 0.0], [0.0, 5.647, 0.0], [-3.3e-05, 0.0, 47.110852]], "positions": [[1.410665, 1.41068, 47.110846], [1.410686, 1.41068, 7.986682], [1.410674, 1.41068, 15.97337], [4.236301, 1.410696, 7.986687], [4.236289, 1.410696, 15.973375], [1.410687, 4.236304, 1e-06], [1.410675, 4.236304, 7.986689], [1.410663, 4.236304, 15.973377], [4.23629, 4.23632, 7.986694], [4.236278, 4.23632, 15.973382], [5.646996, 1e-05, 1.995124], [5.646984, 1e-05, 9.981812], [5.646972, 1e-05, 17.9685], [2.823498, 2.82351, 1.99822], [2.823486, 2.82351, 9.984908], [2.823474, 2.82351, 17.971596], [1.412807, 1.412804, 3.993343], [1.412795, 1.412804, 11.980031], [1.412783, 1.412804, 19.966719], [4.234192, 1.41282, 3.993338], [4.23418, 1.41282, 11.980026], [4.234168, 1.41282, 19.966714], [1.412796, 4.23418, 3.99335], [1.412784, 4.23418, 11.980038], [1.412772, 4.23418, 19.966726], [4.234181, 4.234196, 3.993345], [4.234169, 4.234196, 11.980033], [4.234157, 4.234196, 19.966721], [5.646992, 5.64699, 5.991564], [5.64698, 5.64699, 13.978252], [2.823489, 2.82349, 5.988467], [2.823477, 2.82349, 13.975155], [2.823465, 2.82349, 21.961843], [0.0, -0.0, 0.0], [5.646988, -0.0, 7.986688], [5.646976, -0.0, 15.973376], [2.823488, 2.8235, 7.986688], [2.823476, 2.8235, 15.973376], [5.646994, -0.0, 3.993344], [5.646982, -0.0, 11.980032], [5.64697, -0.0, 19.96672], [2.823494, 2.8235, 3.993344], [2.823482, 2.8235, 11.980032], [2.82347, 2.8235, 19.96672], [2.823507, 3e-06, 1.99668], [2.823495, 3e-06, 9.983368], [2.823483, 3e-06, 17.970056], [5.646987, 2.823503, 1.996664], [5.646975, 2.823503, 9.983352], [5.646963, 2.823503, 17.97004], [2.823481, 5.646997, 5.990008], [2.823469, 5.646997, 13.976696], [1e-06, 2.823497, 5.990024], [5.646989, 2.823497, 13.976712], [5.646977, 2.823497, 21.9634], [1.425675, 1.397752, 23.785134], [1.425675, 1.397752, 31.522814], [1.425675, 1.397752, 39.260494], [4.217715, 1.394196, 23.998061], [4.217715, 1.394196, 31.735741], [4.217715, 1.394196, 39.473421], [4.217748, 1.394196, 0.100249], [1.429219, 4.252804, 23.797563], [1.429219, 4.252804, 31.535243], [1.429219, 4.252804, 39.272923], [4.221259, 4.249248, 24.01049], [4.221259, 4.249248, 31.74817], [4.221259, 4.249248, 39.48585], [4.221292, 4.249248, 0.112678], [0.152865, 0.008282, 25.832232], [0.152865, 0.008282, 33.569912], [0.152865, 0.008282, 41.307592], [2.685754, 2.814445, 25.832232], [2.685754, 2.814445, 33.569912], [2.685754, 2.814445, 41.307592], [1.425675, 1.397752, 27.87933], [1.425675, 1.397752, 35.61701], [1.425675, 1.397752, 43.35469], [4.217715, 1.394196, 27.666403], [4.217715, 1.394196, 35.404083], [4.217715, 1.394196, 43.141763], [1.429219, 4.252804, 27.866901], [1.429219, 4.252804, 35.604581], [1.429219, 4.252804, 43.342261], [4.221259, 4.249248, 27.653974], [4.221259, 4.249248, 35.391654], [4.221259, 4.249248, 43.129334], [5.494069, 5.638718, 21.963392], [5.494069, 5.638718, 29.701072], [5.494069, 5.638718, 37.438752], [5.494069, 5.638718, 45.176432], [2.96118, 2.832555, 29.701072], [2.96118, 2.832555, 37.438752], [2.96118, 2.832555, 45.176432], [5.646967, 0.0, 23.897812], [5.646967, 0.0, 31.635492], [5.646967, 0.0, 39.373172], [2.823467, 2.8235, 23.897812], [2.823467, 2.8235, 31.635492], [2.823467, 2.8235, 39.373172], [2.8235, 2.8235, 0.0], [5.646967, 0.0, 27.766652], [5.646967, 0.0, 35.504332], [5.646967, 0.0, 43.242012], [2.823467, 2.8235, 27.766652], [2.823467, 2.8235, 35.504332], [2.823467, 2.8235, 43.242012], [2.809497, 0.000992, 25.832232], [2.809497, 0.000992, 33.569912], [2.809497, 0.000992, 41.307592], [5.608154, 2.825073, 25.832232], [5.608154, 2.825073, 33.569912], [5.608154, 2.825073, 41.307592], [2.837437, 5.646008, 21.963392], [2.837437, 5.646008, 29.701072], [2.837437, 5.646008, 37.438752], [2.837437, 5.646008, 45.176432], [0.03878, 2.821927, 29.701072], [0.03878, 2.821927, 37.438752], [0.03878, 2.821927, 45.176432]]}, "structure_after_relaxing_A": {"symbols": ["O", "O", "O", "O", "O", "O", "O", "O", "O", "O", "O", "O", "O", "O", "O", "O", "O", "O", "O", "O", "O", "O", "O", "O", "O", "O", "O", "O", "O", "O", "O", "O", "O", "Ta", "Ta", "Ta", "Nb", "Nb", "Nb", "Nb", "Nb", "Ta", "Ta", "Ta", "K", "K", "K", "K", "K", "K", "K", "K", "K", "K", "K", "O", "O", "O", "O", "O", "O", "O", "O", "O", "O", "O", "O", "O", "O", "O", "O", "O", "O", "O", "O", "O", "O", "O", "O", "O", "O", "O", "O", "O", "O", "O", "O", "O", "O", "O", "O", "O", "O", "O", "Ti", "Ti", "Ti", "Ti", "Ti", "Ti", "Ti", "Ti", "Ti", "Ti", "Ti", "Ti", "Ti", "Sr", "Sr", "Sr", "Pb", "Pb", "Pb", "Sr", "Sr", "Sr", "Sr", "Pb", "Pb", "Pb"], "cell": [[5.647, 0.0, 0.0], [0.0, 5.647, 0.0], [-3.3e-05, 0.0, 47.110852]], "positions": [[1.469184, 1.40391, 47.085047], [1.410686, 1.41068, 7.986682], [1.436413, 1.409713, 15.967454], [4.236301, 1.410696, 7.986687], [4.262381, 1.410866, 15.974586], [1.469682, 4.242585, -0.023557], [1.410675, 4.236304, 7.986689], [1.436297, 4.23476, 15.968646], [4.23629, 4.23632, 7.986694], [4.262398, 4.233967, 15.975966], [5.661101, 0.000404, 2.015418], [5.646984, 1e-05, 9.981812], [5.675742, -0.00015, 17.962179], [2.810256, 2.823084, 2.006513], [2.823486, 2.82351, 9.984908], [2.830349, 2.818921, 17.967317], [1.385204, 1.412728, 4.008231], [1.412795, 1.412804, 11.980031], [1.457662, 1.385151, 20.001018], [4.210803, 1.409746, 3.999397], [4.23418, 1.41282, 11.980026], [4.237718, 1.393876, 19.969611], [1.384983, 4.234461, 4.008031], [1.412784, 4.23418, 11.980038], [1.45631, 4.252512, 19.993602], [4.210769, 4.237605, 3.99892], [4.234169, 4.234196, 11.980033], [4.237655, 4.244831, 19.964206], [5.639048, 5.646853, 5.998979], [5.64698, 5.64699, 13.978252], [2.814609, 2.823515, 5.993997], [2.823477, 2.82349, 13.975155], [2.872855, 2.823863, 21.914316], [-0.064649, 0.00116, 0.062016], [5.646988, 0.0, 7.986688], [5.566713, -0.001083, 15.971918], [2.823488, 2.8235, 7.986688], [2.739154, 2.822035, 15.969597], [5.729789, -0.000111, 4.024498], [5.646982, 0.0, 11.980032], [5.569592, -0.002211, 19.97138], [2.901145, 2.823328, 3.979222], [2.823482, 2.8235, 11.980032], [2.755384, 2.821563, 19.969048], [2.831261, 0.000448, 2.003707], [2.823495, 3e-06, 9.983368], [2.790719, -0.001942, 17.952695], [5.634111, 2.824206, 1.995636], [5.646975, 2.823503, 9.983352], [5.612448, 2.821898, 17.964479], [2.844151, 5.647354, 5.99859], [2.823469, 5.646997, 13.976696], [0.014416, 2.823866, 5.998827], [5.646989, 2.823497, 13.976712], [5.596926, 2.831921, 22.012342], [1.484615, 1.370373, 23.853731], [1.425675, 1.397752, 31.522814], [1.486498, 1.397637, 39.286917], [4.242561, 1.340828, 23.91599], [4.217715, 1.394196, 31.735741], [4.27132, 1.385151, 39.44726], [4.269372, 1.40309, -0.028828], [1.498206, 4.240267, 23.865277], [1.429219, 4.252804, 31.535243], [1.484827, 4.247819, 39.295735], [4.258739, 4.267877, 23.961359], [4.221259, 4.249248, 31.74817], [4.268719, 4.264504, 39.458236], [4.270057, 4.242933, -0.02683], [0.111636, -0.069718, 25.832419], [0.152865, 0.008282, 33.569912], [0.126014, 0.00351, 41.309311], [2.845094, 2.771318, 25.824636], [2.685754, 2.814445, 33.569912], [2.895054, 2.817496, 41.310506], [1.425272, 1.360882, 27.850353], [1.425675, 1.397752, 35.61701], [1.497534, 1.385626, 43.272403], [4.210837, 1.311577, 27.716398], [4.217715, 1.394196, 35.404083], [4.287414, 1.382211, 43.221635], [1.483482, 4.225842, 27.841573], [1.429219, 4.252804, 35.604581], [1.499555, 4.261238, 43.26735], [4.252647, 4.168606, 27.675348], [4.221259, 4.249248, 35.391654], [4.28993, 4.262045, 43.21595], [5.653499, 5.634327, 21.910377], [5.514376, 5.548074, 29.699826], [5.494069, 5.638718, 37.438752], [5.695484, 5.642804, 45.175568], [2.976493, 2.815003, 29.703562], [2.96118, 2.832555, 37.438752], [2.951073, 2.825898, 45.186643], [5.525288, 0.049943, 23.915925], [5.646967, 0.0, 31.635492], [5.528855, 0.001049, 39.379734], [2.659034, 2.834351, 23.90284], [2.823467, 2.8235, 31.635492], [2.689012, 2.824591, 39.36644], [2.689701, 2.824822, 0.078534], [5.616575, 0.153776, 27.765507], [5.646967, 0.0, 35.504332], [5.551649, 0.002302, 43.217901], [2.771554, 2.925191, 27.772214], [2.823467, 2.8235, 35.504332], [2.637354, 2.823648, 43.268468], [2.737208, 0.066858, 25.831498], [2.809497, 0.000992, 33.569912], [2.714713, 0.001816, 41.305098], [5.428144, 3.015539, 25.792684], [5.608154, 2.825073, 33.569912], [5.365097, 2.827694, 41.310264], [2.750675, 5.644133, 22.043485], [2.818066, 5.711283, 29.711081], [2.837437, 5.646008, 37.438752], [2.738662, 5.647602, 45.180453], [-0.041292, 2.984782, 29.698007], [0.03878, 2.821927, 37.438752], [-0.262208, 2.827354, 45.165193]]}}, "run_times": ["r²SCAN relaxation of a strained layer in the DFT code, 4 runs (20 atoms): 31 to 46 s each on 16 vCPUs (AMD EPYC, Intel Xeon).", "r²SCAN bands and permittivity of a strained layer in the DFT code, 2 runs (20 atoms): 55 to 78 s each on 16 vCPUs (AMD EPYC).", "r²SCAN, HSE06, dielectric-dependent hybrid and spin–orbit levels of a strained layer in the DFT code, 2 runs (20 atoms): 58 to 135 s each on 16 vCPUs (AMD EPYC).", "r²SCAN relaxation of the superlattice (120 atoms): 375 s on 16 vCPUs (AMD EPYC)."]}